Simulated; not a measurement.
{"subject": "A step of wet etching: the Si–N bond of SiF₃–N(SiH₃)₂, attacked in water by H₃O⁺ (hydrolysis), with 1 further water molecule", "context": "The cluster is a free molecule that stands for one site of silicon nitride, with no lattice to hold it. The etchant is met in acid baths. Clusters and etchants are crossed systematically, so this needn't be a workable etch, and one step's rate isn't a film's etch rate.", "cluster_smiles": "F[Si:1](F)(F)[N:2]([SiH3])[SiH3]", "etchant_smiles": "[OH3+:3]", "numbered_atoms": "1 is the centre, 2 leaves it, and 3 or an atom like it attacks. Protons on N, O, S and halogens are free to move, so the names are of the starting forms.", "total_charge": 1, "method": {"search": "A learned potential (OrbMol-v2), with a correction for the solvent that we fitted to DFT, searched at random for the complexes, intermediates and saddles, with protons passing directly or by way of the other molecules. It kept only paths on which the named etchant breaks the named bond, though a water may bind the centre too, and which leave the cluster's other bonds whole. So an attack by another of the molecules, on another bond or on a capping group may be faster. Most of that search ran on a quicker network that we taught to copy the potential, which then refined the lowest. All structures are closed shells, so no path by way of radicals, or of the solid's own electrons and holes, was searched.", "structures_and_vibrations": "B3LYP-D4 in PySCF, in a C-PCM continuum of water with SMD's radii (but at least 2 Å for metals), then converged the lowest candidates, followed each saddle downhill to both its ends by relaxations in short steps, and gave the vibrations, by differences of its forces. Its basis is def2-SVP on H to F, and def2-TZVP on heavier atoms without the main groups' f functions, with diffuse functions on N, chalcogens and halogens. Every structure, vibration and energy here is from DFT or beyond. ", "energies": "Final energies are single points by PySCF, in the def2-TZVPD basis with density fitting, in SMD's continuum of water at 25 °C, with SMD18's radii for Br and I and at least 2 Å for each metal. Elements past Kr have def2's scalar-relativistic core potentials, and there is no other relativity, no spin–orbit coupling and no counterpoise correction. The second continuum is C-PCM, with 1.2 times the van der Waals radii (1.32 Å for H, and at least 2.4 Å for metals) and no surface tensions. The values in a vacuum are on the same structures. There most ions with two or more negative charges don't bind their last electrons, which only the basis holds in. CCSD(T) is a composite estimate of its basis limit in a vacuum, with ωB97M-V's solvation energy added: Hartree–Fock in quadruple zeta, MP2's correlation extrapolated from triple and quadruple zeta (both by PySCF), and Psi4's DLPNO-CCSD(T) less its local MP2 in triple zeta, with its normal cut-offs, but for a tight one on pairs and looser ones on triples. The bases are jun-cc-pV(n+d)Z for H, B to F and Al to Cl, cc-pwCVnZ for the d block, and aug-cc-pwCVnZ less its highest diffuse shell for the heavier p block, with core potentials from Cu on. The d block's outer cores and the heavier p block's d shells are correlated, and other cores are frozen. On 14 small reactions of ours, the local approximation was 0.014 eV (0.6% of their mean size) from canonical CCSD(T) on average, and at most 0.04 eV (3%), and bound every complex a little too weakly.", "charges_and_bond_orders": "Charges, Wiberg's bond orders (both in intrinsic atomic orbitals) and frontier levels are ωB97M-V's in SMD. Atoms are numbered by their lines in that point's own structure, and angles are in degrees.", "free_energies": "A free energy adds to each method's energy the zero-point and thermal terms of a rigid rotor and harmonic oscillator, with Grimme's free-rotor entropy for soft modes, at 1 mol/L. Each state is the lowest arrangement that was found for it, with no symmetry number or entropy of conformers, so values are for one bond. Changes of conformer and of hydrogen bonds, the moves of protons away from an intermediate's centre or within the reactants' and products' complexes, and a metal's uptake of water are all taken to be fast.", "barriers_and_rates": "The barrier is the largest rise in free energy along the path, from the separate reactants, their complex, or any intermediate that is reached before that rise's top. B3LYP-D4, with estimated thermal terms, judges which minima off the path are so reached. But where such a minimum seemed deep enough to raise the barrier, and its way in lay within about 30 kJ/mol of that top, ωB97M-V at 25 °C settles it for all methods. Every method's barrier is along the path that is lowest by ωB97M-V, which needn't be its own lowest. Rates are Eyring's, with no tunnelling or recrossing. The continuum is that of pure water at 25 °C at every temperature, which is a rough stand-in for a hot or concentrated bath, and its own entropy is counted in the energy. Bringing molecules together costs a gas's entropy here, so a barrier from the separate reactants probably grows too fast with temperature, by roughly 15 kJ/mol in 100 K, and these rates give no reliable activation energy."}, "known_errors": "These calculations missed their check against measurements, in every method. On 31 measured rates of molecules in water, ωB97M-V's barriers are 13 kJ/mol (17%) off on average, which is over a hundredfold in rate. It orders 49 of 53 clearly different pairs of molecules' rates rightly, but its differences are about as far off as the measured ones are large. Against 19 etch rates of Si, Ge and their compounds, each taken as one site's barrier, it's 27 kJ/mol (30%) off, and orders only 16 of 21 clear pairs rightly, so it doesn't predict selectivities. Its 22 activation energies are 30 kJ/mol (51%) too low on average. No molecule tested an oxidation, fluoride's attack on Si, or any bond of Si or Ge but Si–O, and nothing tested HfO₂, ZrO₂, a low-k film or any III–V compound but AlN. For Si–N bonds, ωB97M-V's barriers are 38 kJ/mol (40%) too low on average against six etch rates of silicon nitride, and they wrongly make it faster than silica in dilute HF. The continuum alone hydrates a small ion too weakly, so with few waters the separate reactants lie too high, by tens of kJ/mol where there are none, and the levels above them are too low. The barrier can still be much higher, with so little water to carry a proton or hydrate the group that leaves. Water's own path also runs in such a bath, so a barrier above water's doesn't mean that this etchant slows the step. In our own tests, three new searches in place of the one, with an earlier and less thorough way of following them up, moved 102 barriers by 4 kJ/mol (6%) on average, 13 of them by over 10, and by at most 26. Converging and vibrating the structures again in a triple-zeta basis on every atom moved 21 smaller cases' barriers by 1.2 kJ/mol (1.4%) on average, and by at most 4. The forces leave out the grid's response. Adding it, on a finer grid, moved 34 structures' free energies by 0.3 kJ/mol on average (0.4% of a typical barrier), and by at most 3.", "separate_reactants": {"about": "The zero of every level is the cluster alone at 1 mol/L, and the etchant together with its waters at 1 mol/L, each in the continuum.", "cluster": {"centre": "Si2", "centre's_charge": 2.08, "centre's_neighbours": [{"atoms": "Si2–N5", "group": "N(Si)(Si), which leaves", "length_ang": 1.675, "bond_order": 0.83, "charge": -1.36, "hydrogen_bonds_accepted": 0}, {"atoms": "Si2–F1", "group": "F", "length_ang": 1.591, "bond_order": 0.66, "charge": -0.56, "hydrogen_bonds_accepted": 0, "angle_from_the_leaving_atom": 114}, {"atoms": "Si2–F3", "group": "F", "length_ang": 1.592, "bond_order": 0.65, "charge": -0.56, "hydrogen_bonds_accepted": 0, "angle_from_the_leaving_atom": 110}, {"atoms": "Si2–F4", "group": "F", "length_ang": 1.592, "bond_order": 0.66, "charge": -0.56, "hydrogen_bonds_accepted": 0, "angle_from_the_leaving_atom": 114}], "highest_filled_eV": -10.519, "lowest_empty_eV": 0.73}, "etchant_with_its_waters": {"molecules": "H₃O⁺ + H₂O", "highest_filled_eV": -13.067}}, "mechanism": "associative: the centre takes a new group, and the bond breaks afterwards", "lowest_path_found": [{"point": "the reactants' complex", "molecules": "Si₃H₆NF₃ + H₃O⁺ + H₂O", "free_energy_at_25_C_kJ_per_mol": {"ωB97M-V": 32.2, "PBE0-D3(BJ)": 29.5, "r²SCAN-D4": 31.7, "LC-ωPBE-D3(BJ)": 29.7, "CCSD(T)": 34.9, "ωB97M-V in C-PCM": 42.9}, "energy_without_thermal_terms_by_ωB97M-V_kJ_per_mol": -14.3, "centre": "Si2", "centre's_charge": 2.07, "centre's_neighbours": [{"atoms": "Si2–N5", "group": "N(Si)(Si), which leaves", "length_ang": 1.676, "bond_order": 0.83, "charge": -1.35, "hydrogen_bonds_accepted": 0}, {"atoms": "Si2–F1", "group": "F", "length_ang": 1.591, "bond_order": 0.66, "charge": -0.56, "hydrogen_bonds_accepted": 0, "angle_from_the_leaving_atom": 111}, {"atoms": "Si2–F3", "group": "F", "length_ang": 1.592, "bond_order": 0.66, "charge": -0.56, "hydrogen_bonds_accepted": 0, "angle_from_the_leaving_atom": 114}, {"atoms": "Si2–F4", "group": "F", "length_ang": 1.591, "bond_order": 0.66, "charge": -0.56, "hydrogen_bonds_accepted": 0, "angle_from_the_leaving_atom": 114}], "imaginary_modes_counted_as_real_per_cm": ["13i"]}, {"point": "saddle 1", "what": "Between the two ends of its descents, Si2–O9 forms.", "unstable_mode_per_cm": "100i", "that_mode_mostly_changes": ["Si2–O9"], "free_energy_at_25_C_kJ_per_mol": {"ωB97M-V": 83.2, "PBE0-D3(BJ)": 93.7, "r²SCAN-D4": 93.0, "LC-ωPBE-D3(BJ)": 90.6, "CCSD(T)": 86.8, "ωB97M-V in C-PCM": 101.6}, "energy_without_thermal_terms_by_ωB97M-V_kJ_per_mol": 19.1, "centre": "Si2", "centre's_charge": 2.02, "centre's_neighbours": [{"atoms": "Si2–N5", "group": "N(Si)(Si), which leaves", "length_ang": 1.685, "bond_order": 0.82, "charge": -1.35, "hydrogen_bonds_accepted": 0}, {"atoms": "Si2–F1", "group": "F", "length_ang": 1.622, "bond_order": 0.6, "charge": -0.59, "hydrogen_bonds_accepted": 0, "angle_from_the_leaving_atom": 104}, {"atoms": "Si2–F3", "group": "F", "length_ang": 1.618, "bond_order": 0.6, "charge": -0.54, "hydrogen_bonds_accepted": 1, "angle_from_the_leaving_atom": 118}, {"atoms": "Si2–F4", "group": "F", "length_ang": 1.598, "bond_order": 0.65, "charge": -0.56, "hydrogen_bonds_accepted": 0, "angle_from_the_leaving_atom": 121}, {"atoms": "Si2–O9", "group": "OH₂", "length_ang": 2.358, "bond_order": 0.18, "charge": -0.71, "hydrogen_bonds_accepted": 0, "angle_from_the_leaving_atom": 83}]}, {"point": "intermediate 1", "what": "an adduct", "molecules": "Si₃H₈NOF₃ + H₃O⁺", "free_energy_at_25_C_kJ_per_mol": {"ωB97M-V": 74.7, "PBE0-D3(BJ)": 82.8, "r²SCAN-D4": 82.2, "LC-ωPBE-D3(BJ)": 78.3, "CCSD(T)": 79.4, "ωB97M-V in C-PCM": 87.5}, "energy_without_thermal_terms_by_ωB97M-V_kJ_per_mol": 7.2, "centre": "Si2", "centre's_charge": 2.0, "centre's_neighbours": [{"atoms": "Si2–N5", "group": "N(Si)(Si), which leaves", "length_ang": 1.7, "bond_order": 0.79, "charge": -1.35, "hydrogen_bonds_accepted": 0}, {"atoms": "Si2–F1", "group": "F", "length_ang": 1.701, "bond_order": 0.5, "charge": -0.56, "hydrogen_bonds_accepted": 1, "angle_from_the_leaving_atom": 97}, {"atoms": "Si2–F3", "group": "F", "length_ang": 1.611, "bond_order": 0.63, "charge": -0.58, "hydrogen_bonds_accepted": 0, "angle_from_the_leaving_atom": 121}, {"atoms": "Si2–F4", "group": "F", "length_ang": 1.611, "bond_order": 0.63, "charge": -0.58, "hydrogen_bonds_accepted": 0, "angle_from_the_leaving_atom": 121}, {"atoms": "Si2–O8", "group": "OH₂", "length_ang": 1.98, "bond_order": 0.34, "charge": -0.67, "hydrogen_bonds_accepted": 0, "angle_from_the_leaving_atom": 90}]}, {"point": "saddle 2", "what": "Between the two ends of its descents, H19 moves from O9 to N5.", "unstable_mode_per_cm": "792i", "that_mode_mostly_changes": ["N5–H19", "O9–H19"], "free_energy_at_25_C_kJ_per_mol": {"ωB97M-V": 86.5, "PBE0-D3(BJ)": 87.5, "r²SCAN-D4": 86.0, "LC-ωPBE-D3(BJ)": 84.3, "CCSD(T)": 93.4, "ωB97M-V in C-PCM": 93.5}, "energy_without_thermal_terms_by_ωB97M-V_kJ_per_mol": 24.7, "centre": "Si2", "centre's_charge": 2.01, "centre's_neighbours": [{"atoms": "Si2–N5", "group": "N(Si)(Si), which leaves", "length_ang": 1.766, "bond_order": 0.68, "charge": -1.25, "hydrogen_bonds_accepted": 1}, {"atoms": "Si2–F1", "group": "F", "length_ang": 1.644, "bond_order": 0.57, "charge": -0.59, "hydrogen_bonds_accepted": 0, "angle_from_the_leaving_atom": 97}, {"atoms": "Si2–F3", "group": "F", "length_ang": 1.606, "bond_order": 0.64, "charge": -0.57, "hydrogen_bonds_accepted": 0, "angle_from_the_leaving_atom": 117}, {"atoms": "Si2–F4", "group": "F", "length_ang": 1.606, "bond_order": 0.64, "charge": -0.57, "hydrogen_bonds_accepted": 0, "angle_from_the_leaving_atom": 122}, {"atoms": "Si2–O8", "group": "OH₂", "length_ang": 1.996, "bond_order": 0.34, "charge": -0.67, "hydrogen_bonds_accepted": 0, "angle_from_the_leaving_atom": 86}], "other_changing_bonds": [{"atoms": "N5–H19", "length_ang": 1.379, "bond_order": 0.35}, {"atoms": "O9–H19", "length_ang": 1.17, "bond_order": 0.47}]}, {"point": "intermediate 2", "what": "an adduct", "molecules": "Si₃H₉NOF₃⁺ + H₂O", "free_energy_at_25_C_kJ_per_mol": {"ωB97M-V": 38.4, "PBE0-D3(BJ)": 41.5, "r²SCAN-D4": 39.2, "LC-ωPBE-D3(BJ)": 37.3, "CCSD(T)": 40.4, "ωB97M-V in C-PCM": 31.1}, "energy_without_thermal_terms_by_ωB97M-V_kJ_per_mol": -23.9, "centre": "Si2", "centre's_charge": 2.03, "centre's_neighbours": [{"atoms": "Si2–N5", "group": "NH(Si)(Si), which leaves", "length_ang": 1.921, "bond_order": 0.5, "charge": -1.09, "hydrogen_bonds_accepted": 0}, {"atoms": "Si2–F1", "group": "F", "length_ang": 1.613, "bond_order": 0.61, "charge": -0.57, "hydrogen_bonds_accepted": 0, "angle_from_the_leaving_atom": 89}, {"atoms": "Si2–F3", "group": "F", "length_ang": 1.61, "bond_order": 0.62, "charge": -0.57, "hydrogen_bonds_accepted": 0, "angle_from_the_leaving_atom": 91}, {"atoms": "Si2–F4", "group": "F", "length_ang": 1.609, "bond_order": 0.62, "charge": -0.58, "hydrogen_bonds_accepted": 0, "angle_from_the_leaving_atom": 90}, {"atoms": "Si2–O9", "group": "OH₂", "length_ang": 1.788, "bond_order": 0.51, "charge": -0.7, "hydrogen_bonds_accepted": 0, "angle_from_the_leaving_atom": 175}]}, {"point": "saddle 3", "what": "Between the two ends of its descents, Si2–N5 breaks and H19 moves from O9 to O8.", "unstable_mode_per_cm": "118i", "that_mode_mostly_changes": ["Si2–N5"], "free_energy_at_25_C_kJ_per_mol": {"ωB97M-V": 55.7, "PBE0-D3(BJ)": 62.8, "r²SCAN-D4": 56.4, "LC-ωPBE-D3(BJ)": 63.0, "CCSD(T)": 58.6, "ωB97M-V in C-PCM": 58.6}, "energy_without_thermal_terms_by_ωB97M-V_kJ_per_mol": -2.2, "centre": "Si2", "centre's_charge": 2.1, "centre's_neighbours": [{"atoms": "Si2–N5", "group": "NH(Si)(Si), which leaves", "length_ang": 2.587, "bond_order": 0.16, "charge": -1.15, "hydrogen_bonds_accepted": 0}, {"atoms": "Si2–F1", "group": "F", "length_ang": 1.585, "bond_order": 0.65, "charge": -0.56, "hydrogen_bonds_accepted": 0, "angle_from_the_leaving_atom": 78}, {"atoms": "Si2–F3", "group": "F", "length_ang": 1.587, "bond_order": 0.66, "charge": -0.55, "hydrogen_bonds_accepted": 0, "angle_from_the_leaving_atom": 78}, {"atoms": "Si2–F4", "group": "F", "length_ang": 1.586, "bond_order": 0.66, "charge": -0.56, "hydrogen_bonds_accepted": 0, "angle_from_the_leaving_atom": 77}, {"atoms": "Si2–O9", "group": "OH", "length_ang": 1.65, "bond_order": 0.7, "charge": -0.84, "hydrogen_bonds_accepted": 1, "angle_from_the_leaving_atom": 177}], "other_changing_bonds": [{"atoms": "O8–H19", "length_ang": 1.043, "bond_order": 0.61}, {"atoms": "O9–H19", "length_ang": 1.478, "bond_order": 0.2}]}, {"point": "the products' complex", "molecules": "SiHOF₃ + Si₂H₈N⁺ + H₂O", "free_energy_at_25_C_kJ_per_mol": {"ωB97M-V": -9.4, "PBE0-D3(BJ)": -9.0, "r²SCAN-D4": -6.8, "LC-ωPBE-D3(BJ)": -8.2, "CCSD(T)": -13.5, "ωB97M-V in C-PCM": -19.3}, "energy_without_thermal_terms_by_ωB97M-V_kJ_per_mol": -68.6, "centre": "Si2", "centre's_charge": 2.14, "centre's_neighbours": [{"atoms": "Si2–N5", "group": "NH₂(Si)(Si), which leaves", "length_ang": 4.493, "bond_order": 0, "charge": -0.94, "hydrogen_bonds_accepted": 0}, {"atoms": "Si2–F1", "group": "F", "length_ang": 1.587, "bond_order": 0.66, "charge": -0.57, "hydrogen_bonds_accepted": 0}, {"atoms": "Si2–F3", "group": "F", "length_ang": 1.589, "bond_order": 0.65, "charge": -0.57, "hydrogen_bonds_accepted": 0}, {"atoms": "Si2–F4", "group": "F", "length_ang": 1.589, "bond_order": 0.66, "charge": -0.57, "hydrogen_bonds_accepted": 0}, {"atoms": "Si2–O9", "group": "OH", "length_ang": 1.581, "bond_order": 0.85, "charge": -0.92, "hydrogen_bonds_accepted": 0}]}], "barrier": {"at_25_C_kJ_per_mol": {"ωB97M-V": 86.5, "PBE0-D3(BJ)": 93.7, "r²SCAN-D4": 93.0, "LC-ωPBE-D3(BJ)": 90.6, "CCSD(T)": 93.4, "ωB97M-V in C-PCM": 101.6}, "range_over_the_methods_kJ_per_mol": 15.1, "that_range_as_percent_of_ωB97M-V's_barrier": 17, "by_ωB97M-V_it_runs": "from the separate reactants to saddle 2", "its_parts_by_ωB97M-V_kJ_per_mol": {"energy_in_a_vacuum": 10.9, "the_continuum": 13.8, "zero_point_energy": 11.1, "thermal_enthalpy": -2.9, "minus_T_times_entropy": 53.5}, "the_same_rise_by_the_structures'_B3LYP-D4_kJ_per_mol": 93.4}, "rates": [{"celsius": 25, "barrier_by_ωB97M-V_kJ_per_mol": 86.5, "log10_of_the_rate_per_second_with_1_mol_per_L_of_etchant": {"ωB97M-V": -2.4, "PBE0-D3(BJ)": -3.6, "r²SCAN-D4": -3.5, "LC-ωPBE-D3(BJ)": -3.1, "CCSD(T)": -3.6, "ωB97M-V in C-PCM": -5.0}, "log10_of_the_dilute_rate_constant_from_the_separate_reactants_by_ωB97M-V_L_per_mol_s": -2.4}, {"celsius": 80, "barrier_by_ωB97M-V_kJ_per_mol": 96.1, "log10_of_the_rate_per_second_with_1_mol_per_L_of_etchant": {"ωB97M-V": -1.4, "PBE0-D3(BJ)": -2.3, "r²SCAN-D4": -2.2, "LC-ωPBE-D3(BJ)": -1.8, "CCSD(T)": -2.4, "ωB97M-V in C-PCM": -3.4}}, {"celsius": 160, "barrier_by_ωB97M-V_kJ_per_mol": 110.0, "log10_of_the_rate_per_second_with_1_mol_per_L_of_etchant": {"ωB97M-V": -0.3, "PBE0-D3(BJ)": -0.9, "r²SCAN-D4": -0.8, "LC-ωPBE-D3(BJ)": -0.5, "CCSD(T)": -1.1, "ωB97M-V in C-PCM": -1.8}}], "another_path": {"mechanism": "associative: the centre takes a new group, and the bond breaks afterwards", "points": ["the reactants' complex", {"point": "saddle 4", "what": "Between the two ends of its descents, Si2–O9 forms, H17 moves from O8 to N5 and H18 moves from O9 to O8.", "unstable_mode_per_cm": "50i", "that_mode_mostly_changes": ["Si2–O9", "O8–H17"], "free_energy_at_25_C_kJ_per_mol": {"ωB97M-V": 91.9, "PBE0-D3(BJ)": 89.9, "r²SCAN-D4": 90.2, "LC-ωPBE-D3(BJ)": 92.6, "CCSD(T)": 91.5, "ωB97M-V in C-PCM": 79.8}, "energy_without_thermal_terms_by_ωB97M-V_kJ_per_mol": 38.6, "centre": "Si2", "centre's_charge": 2.1, "centre's_neighbours": [{"atoms": "Si2–N5", "group": "NH(Si)(Si), which leaves", "length_ang": 1.75, "bond_order": 0.68, "charge": -1.18, "hydrogen_bonds_accepted": 0}, {"atoms": "Si2–F1", "group": "F", "length_ang": 1.572, "bond_order": 0.69, "charge": -0.54, "hydrogen_bonds_accepted": 0, "angle_from_the_leaving_atom": 111}, {"atoms": "Si2–F3", "group": "F", "length_ang": 1.574, "bond_order": 0.69, "charge": -0.54, "hydrogen_bonds_accepted": 0, "angle_from_the_leaving_atom": 111}, {"atoms": "Si2–F4", "group": "F", "length_ang": 1.58, "bond_order": 0.68, "charge": -0.55, "hydrogen_bonds_accepted": 0, "angle_from_the_leaving_atom": 108}, {"atoms": "Si2–O9", "group": "OH₂", "length_ang": 3.217, "bond_order": 0.03, "charge": -0.75, "hydrogen_bonds_accepted": 1, "angle_from_the_leaving_atom": 81}], "other_changing_bonds": [{"atoms": "N5–H17", "length_ang": 1.154, "bond_order": 0.58}, {"atoms": "O8–H17", "length_ang": 1.422, "bond_order": 0.25}]}, "intermediate 2", "saddle 3", "the products' complex"], "barrier_at_25_C_kJ_per_mol": {"ωB97M-V": 91.9, "PBE0-D3(BJ)": 89.9, "r²SCAN-D4": 90.2, "LC-ωPBE-D3(BJ)": 92.6, "CCSD(T)": 91.5, "ωB97M-V in C-PCM": 79.8}}, "net_reaction": {"about": "That bond's reaction with the neutral reagent, between separate molecules in the continuum with no explicit water, each at 1 mol/L but for water, which is pure. Against eight measured equilibria, ωB97M-V's net reactions are 28 kJ/mol (109%) too favourable for the four in which HF replaces a borate's OH, and 6 (47%) off on average for the rest.", "smiles": "F[Si](F)(F)N([SiH3])[SiH3] + O >> O[Si](F)(F)F + [SiH3]N[SiH3]", "free_energy_at_25_C_kJ_per_mol": {"ωB97M-V": -38.2, "PBE0-D3(BJ)": -36.5, "r²SCAN-D4": -42.2, "LC-ωPBE-D3(BJ)": -33.6, "CCSD(T)": -39.1, "ωB97M-V in C-PCM": -42.2}, "energy_without_thermal_terms_by_ωB97M-V_kJ_per_mol": -18.8}, "other_saddles_or_held_points": {"about": "These are the structures' own B3LYP-D4 energies, with no thermal terms, above the reactants' complex. None is on the paths above.", "list": [{"between": ["the products' complex", "an adduct"], "is_a_saddle": true, "energy_kJ_per_mol": 16.1, "changing_bonds_ang": ["Si–N 2.66", "O–H 1.03", "O–H 1.54"]}, {"between": ["intermediate 2", "an adduct"], "is_a_saddle": true, "energy_kJ_per_mol": 20.1, "changing_bonds_ang": ["Si–N 1.88", "Si–O 1.76", "O–H 1.23", "O–H 1.19"]}]}, "starts_in_the_search": 10883, "series": ["Si–N(SiH₃)₂, with NH₂ or F on the centre, in which what changes is the number of F groups on the centre", "SiF₃ bound to N, in which what changes is the group that leaves", "SiF₃ bound to SiH₃ through a bridge, in which what changes is the bridge", "SiF₃–N(SiH₃)₂ with each etchant"], "structures_ang": {"the separate cluster": ["F -1.927 -1.935 0.408", "Si -1.650 -0.385 0.175", "F -2.467 0.034 -1.125", "F -2.358 0.335 1.406", "N -0.030 0.000 -0.006", "Si 1.137 -0.373 1.275", "Si 0.601 0.782 -1.466", "H 1.771 0.876 1.752", "H 2.174 -1.291 0.753", "H 0.373 -1.018 2.368", "H 2.046 0.982 -1.212", "H 0.401 -0.089 -2.646", "H -0.073 2.082 -1.682"], "the reactants' complex": ["F -2.293 0.618 -1.033", "Si -1.832 0.152 0.416", "F -1.364 1.463 1.189", "F -3.147 -0.311 1.183", "N -0.651 -1.032 0.308", "Si 0.019 -1.774 1.773", "Si -0.021 -1.624 -1.240", "O 1.937 1.346 0.123", "O 0.619 2.491 -1.542", "H -0.714 -1.185 2.918", "H 1.463 -1.473 1.873", "H -0.184 -3.239 1.721", "H 0.360 -0.487 -2.105", "H 1.165 -2.443 -0.898", "H -1.032 -2.457 -1.929", "H -0.099 3.012 -1.139", "H 2.803 1.785 0.204", "H 1.521 1.396 1.003", "H 0.192 1.842 -2.132", "H 1.259 1.921 -0.691"], "saddle 1": ["F 1.307 2.361 -0.758", "Si 0.068 1.393 -0.361", "F 0.203 1.506 1.248", "F -1.117 2.310 -0.916", "N 0.462 -0.073 -1.093", "Si 0.122 -1.671 -0.425", "Si 1.409 -0.054 -2.587", "O -0.513 0.061 3.389", "O -1.817 0.192 0.390", "H 1.223 -2.533 -0.926", "H -1.157 -2.234 -0.909", "H 0.176 -1.655 1.051", "H 1.081 1.172 -3.347", "H 2.863 -0.102 -2.309", "H 1.020 -1.249 -3.370", "H 0.080 0.214 4.155", "H -0.205 0.618 2.625", "H -0.442 -0.883 3.128", "H -2.562 0.195 -0.233", "H -2.201 0.433 1.250"], "intermediate 1": ["F -1.210 0.904 -1.199", "Si 0.457 0.591 -1.067", "F 0.811 2.097 -1.516", "F 0.409 -0.515 -2.238", "N 0.457 0.142 0.573", "Si 1.486 -1.135 1.212", "Si -0.682 0.890 1.689", "O 2.406 0.251 -1.146", "O -3.260 -0.613 -1.067", "H 1.670 -2.198 0.200", "H 0.772 -1.698 2.384", "H 2.804 -0.628 1.659", "H -1.985 0.181 1.705", "H -0.895 2.303 1.302", "H -0.082 0.830 3.042", "H -3.435 -0.755 -0.112", "H 2.784 -0.060 -1.990", "H -3.082 -1.488 -1.473", "H 3.006 0.938 -0.803", "H -2.434 -0.037 -1.155"], "saddle 2": ["F -0.821 -2.106 -1.435", "Si -1.029 -0.496 -1.180", "F -0.420 -0.052 -2.599", "F -2.623 -0.606 -1.017", "N 0.043 -0.362 0.217", "Si 1.081 -1.816 0.559", "Si -0.695 0.336 1.727", "O -1.402 1.444 -0.895", "O 1.752 1.430 -0.387", "H 0.254 -2.918 1.085", "H 1.794 -2.173 -0.682", "H 2.041 -1.353 1.582", "H -0.190 -0.506 2.833", "H -0.229 1.727 1.874", "H -2.164 0.243 1.639", "H -2.279 1.780 -1.156", "H -0.746 2.107 -1.180", "H 2.414 1.539 0.323", "H 0.981 0.594 -0.114", "H 2.240 1.187 -1.197"], "intermediate 2": ["F -1.161 -0.104 1.325", "Si -0.164 0.490 0.205", "F -0.834 0.952 -1.184", "F 1.429 0.665 0.350", "N 0.106 -1.292 -0.461", "Si 0.515 -2.511 0.857", "Si -1.238 -1.910 -1.557", "O 1.131 4.022 0.382", "O -0.343 2.109 0.941", "H 1.357 -3.536 0.213", "H -0.779 -3.055 1.308", "H 1.226 -1.782 1.922", "H -1.010 -1.335 -2.893", "H -2.506 -1.487 -0.939", "H -1.098 -3.381 -1.559", "H 1.386 4.026 -0.557", "H 0.945 -1.228 -1.061", "H 1.968 3.983 0.876", "H 0.300 2.922 0.687", "H -1.232 2.449 1.147"], "saddle 3": ["F 0.923 0.430 -0.161", "Si -0.195 -0.260 -1.048", "F -0.518 -1.781 -0.727", "F -1.488 0.594 -1.385", "N -1.373 -0.075 1.248", "Si -0.955 -1.476 2.240", "Si -1.087 1.545 1.890", "O 2.988 0.398 -2.989", "O 0.626 -0.321 -2.477", "H -1.264 -1.221 3.670", "H 0.499 -1.726 2.114", "H -1.738 -2.637 1.767", "H 0.202 1.491 2.615", "H -1.021 2.523 0.782", "H -2.165 1.943 2.828", "H 3.071 1.365 -2.867", "H -2.332 -0.165 0.892", "H 3.604 -0.032 -2.361", "H 2.012 0.107 -2.761", "H 0.210 -0.703 -3.269"], "the products' complex": ["F 2.664 -1.376 -1.434", "Si 2.582 0.192 -1.200", "F 3.164 0.481 0.250", "F 3.612 0.833 -2.226", "N -1.475 -0.303 0.667", "Si -0.438 -1.066 1.987", "Si -1.623 -1.248 -0.917", "O -0.321 2.269 0.095", "O 1.102 0.708 -1.408", "H -0.949 -2.442 2.128", "H 0.936 -1.020 1.462", "H -0.635 -0.240 3.191", "H -2.760 -2.159 -0.695", "H -1.870 -0.255 -1.975", "H -0.347 -1.971 -1.060", "H 0.120 2.732 0.827", "H -2.424 -0.138 1.039", "H -0.860 2.939 -0.357", "H 0.631 1.400 -0.849", "H -1.109 0.663 0.475"], "saddle 4": ["F 2.223 0.116 1.182", "Si 1.702 -0.311 -0.238", "F 2.046 0.775 -1.324", "F 2.453 -1.640 -0.647", "N -0.017 -0.636 -0.202", "Si -0.977 -0.122 -1.716", "Si -0.492 -2.359 0.334", "O -0.976 0.809 1.701", "O 0.657 2.599 0.650", "H -2.276 -0.797 -1.547", "H -0.210 -0.627 -2.868", "H -1.061 1.346 -1.658", "H 0.527 -2.755 1.323", "H -1.838 -2.198 0.907", "H -0.468 -3.178 -0.891", "H -1.930 0.974 1.628", "H -0.468 0.008 0.642", "H -0.518 1.662 1.475", "H 0.310 3.278 0.051", "H 1.313 3.057 1.199"]}, "run_times": ["search by a learned potential (OrbMol-v2) plus a model of solvation, 2 runs (13 to 20 atoms): 105 to 1,202 s each on 16 vCPUs (AMD EPYC).", "convergence of saddles, with the descents to their ends, by B3LYP-D4 in C-PCM water, in PySCF, 6 runs (20 atoms): 275 to 865 s each on 8 vCPUs (AMD EPYC, Intel Xeon).", "relaxation of the lowest candidates by B3LYP-D4 in C-PCM water, in PySCF, 4 runs (20 atoms): 261 to 333 s each on 8 vCPUs (AMD EPYC, Intel Xeon).", "vibrations by B3LYP-D4 in C-PCM water, in PySCF, 9 runs (13 to 20 atoms): 154 to 475 s each on 16 vCPUs (AMD EPYC, Intel Xeon).", "def2-TZVPD single points in PySCF, in four functionals in SMD water, and in ωB97M-V also in C-PCM and a vacuum, 15 runs (3 to 20 atoms): 18 to 529 s each on 4 vCPUs (AMD EPYC, Intel Xeon).", "relaxation of the lowest candidates by B3LYP-D4 in C-PCM water, in PySCF, 5 runs (3 to 13 atoms): 15 to 225 s each on 4 vCPUs (AMD EPYC).", "search by a learned potential (OrbMol-v2) plus a model of solvation, 4 runs (3 to 10 atoms): 10 to 133 s each on 4 vCPUs (AMD EPYC).", "vibrations by B3LYP-D4 in C-PCM water, in PySCF, 4 runs (3 to 10 atoms): 7 to 86 s each on 4 vCPUs (AMD EPYC)."]}